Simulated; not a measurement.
{"material": "amorphous As₁₃Se₄₈Te₃₉", "nominal_atomic_percent": {"As": 13.0, "Se": 48.0, "Te": 39.0}, "how_its_cells_were_made": "A learned potential (a NEP) cooled 6 melts of about 100 atoms (starting temperature 1200 K) at 0.7 K/ps, under 0.3 GPa, and another, PET-MAD, annealed them. VASP, in r²SCAN+rVV10 without spin, then relaxed each glass's atoms and volume at 0 K. The melts were cooled under a load, which was chosen to bring six trial glasses near their measured densities. So fast a quench leaves more disorder than a real glass has, and the composition may really crystallise or unmix.", "cell": "Number 2 of 6. One cell's values scatter about the glass's.", "atoms_in_the_cell": {"As": 14, "Se": 49, "Te": 40}, "structure": {"method": "A learned potential's quench, last relaxed in r²SCAN+rVV10 by our DFT code.", "cubic_cell_side_angstrom": 14.838, "positions_angstrom": {"As": [[8.56, 11.45, 0.91], [11.85, 2.82, 10.91], [5.73, 8.1, 7.59], [9.81, 4.55, 1.05], [7.67, 2.33, 3.15], [11.55, 7.53, 3.1], [8.8, 7.14, 5.2], [13.49, 9.45, 11.97], [5.94, 11.22, 8.77], [8.17, 12.7, 11.5], [4.51, 12.48, 12.36], [7.75, 4.45, 9.44], [12.13, 7.45, 9.17], [5.98, 13.63, 7.99]], "Se": [[3.59, 13.96, 7.75], [9.55, 14.17, 10.18], [7.18, 2.98, 11.34], [12.2, 3.56, 13.18], [8.13, 4.73, 2.84], [5.54, 13.51, 1.89], [6.41, 13.43, 5.62], [5.47, 8.97, 3.66], [14.35, 14.41, 11.99], [0.77, 14.28, 5.45], [8.23, 11.2, 9.57], [10.49, 6.89, 1.07], [8.23, 1.78, 0.87], [12.73, 13.86, 8.32], [1.07, 10.95, 14.62], [9.6, 13.25, 14.48], [11.9, 7.57, 6.76], [4.65, 6.94, 2.52], [14.64, 3.1, 13.47], [3.59, 14.3, 13.66], [13.89, 5.33, 1.01], [3.66, 8.36, 6.36], [11.71, 2.46, 2.77], [3.73, 8.34, 10.17], [0.27, 7.71, 5.86], [13.72, 5.61, 9.09], [2.47, 4.3, 1.74], [13.5, 9.45, 9.51], [8.68, 5.23, 13.87], [14.23, 2.42, 10.39], [13.71, 12.76, 13.58], [12.04, 7.62, 12.49], [9.68, 12.64, 6.36], [13.42, 11.0, 5.98], [7.65, 12.89, 2.65], [5.44, 7.37, 13.44], [5.3, 2.31, 3.17], [9.8, 8.74, 6.69], [13.57, 6.14, 3.16], [9.38, 3.18, 8.21], [6.7, 10.14, 6.75], [9.06, 3.03, 12.7], [6.07, 13.87, 11.09], [6.31, 11.19, 14.77], [5.0, 2.46, 9.04], [6.78, 6.39, 6.2], [9.61, 5.64, 10.29], [2.8, 12.05, 10.69], [14.67, 7.14, 14.52]], "Te": [[11.79, 11.34, 12.66], [10.25, 0.36, 5.9], [8.78, 8.12, 10.14], [1.85, 8.3, 8.2], [10.83, 0.6, 12.0], [6.63, 9.55, 12.81], [4.31, 2.66, 0.74], [0.86, 2.55, 2.64], [2.98, 9.51, 0.81], [2.62, 5.19, 11.37], [11.51, 11.53, 7.82], [12.28, 9.66, 1.74], [14.77, 13.12, 9.8], [0.82, 11.12, 7.22], [9.59, 8.72, 12.71], [2.43, 9.75, 11.84], [10.91, 3.33, 5.03], [1.84, 12.84, 1.51], [1.6, 8.74, 3.14], [0.08, 1.19, 0.3], [4.18, 12.4, 4.74], [13.49, 0.45, 4.11], [1.49, 5.56, 5.3], [7.93, 8.89, 3.35], [4.22, 3.8, 7.03], [1.95, 5.02, 8.08], [3.2, 0.77, 9.74], [2.79, 14.79, 3.91], [2.42, 7.16, 14.13], [7.94, 1.46, 6.92], [11.01, 11.39, 3.52], [1.13, 11.41, 3.91], [6.39, 6.27, 0.81], [14.71, 6.04, 11.49], [5.95, 0.2, 14.56], [10.37, 0.24, 1.4], [14.2, 1.57, 7.99], [2.74, 2.7, 12.52], [12.8, 13.24, 2.35], [13.45, 3.56, 6.15]]}}, "density": {"method": "The volume that VASP's r²SCAN+rVV10 gave after the learned potential's quench.", "known_error": "It was about 4% under the measured density in 32 chalcogenide glasses and films.", "g_per_cm3": 5.09}, "thermal_conductivity": {"method": "Calculated by the harmonic theory of Allen and Feldman, in r²SCAN+rVV10 without spin, by our plane-wave PAW DFT code. That relaxed the cell's atoms again at its volume, to 0.003 eV/Å, and found its force constants by perturbation theory, at 300 eV and Γ. They were interpolated to 4×4×4 wavevectors, with the long-ranged forces of the Born charges. A mode's diffusivity sums its couplings to the others by the heat flux, and we gave that sum's delta function a Gaussian's standard deviation of 0.3 meV, which is four spacings of the lower half of the modes. The modes have Bose–Einstein statistics, and the structure is frozen at every temperature. Anharmonicity, the long free paths of sound waves, any electrons' heat and a film's interfaces are left out.", "known_error": "It usually reads low, and it failed its check on changes. For about 35 chalcogenide glasses and films at room temperature, it gave a median of about 0.75 of the measured value, and 0.6 to 1.15 for eight in ten. Most bulk selenides read about 0.7, as did Ge₂Sb₂Te₅, the best-measured film, while one laboratory's films and two Te-rich glasses mostly read high. It followed the changes among bulk Ge–Ga–Se glasses, but among like tellurides it did worse than assuming none. Other temperatures are unchecked, and many such glasses soften or crystallise below 600 K.", "cautions": ["Some of these results are doubtful; see the notes after them."], "at_300_k_w_per_m_k": 0.15, "along_x_y_and_z_at_300_k_w_per_m_k": [0.149, 0.148, 0.153], "by_temperature_w_per_m_k": {"100 K": 0.14, "150 K": 0.146, "200 K": 0.148, "250 K": 0.15, "300 K": 0.15, "400 K": 0.151, "500 K": 0.151, "600 K": 0.151}, "notes_on_the_results": {"cautions": ["In this cell, some interpolated modes away from Γ are imaginary, and are left out."]}}, "dielectric_response": {"method": "Perturbation theory in r²SCAN+rVV10 by our DFT code, on one shifted k-point, with the ions' part from the harmonic modes at Γ. One soft mode can dominate that part in a cell.", "known_error": "These weren't checked against measurements, and defect levels in a quenched cell's gap can inflate them. In 99 chalcogenide cells the electronic constant was a median 6% above that of a method in VASP, and the static one 9%. In this cell, the program warned that the k-points may be too few for this response.", "electronic_dielectric_constant": 14.3, "static_dielectric_constant": 27.2, "mean_born_charges_e": {"As": 1.71, "Se": -1.14, "Te": 0.8}}, "run_times": ["r²SCAN+rVV10 relaxation, perturbation theory with a field and Allen–Feldman sums in our DFT code (103 atoms): 3,365 s on 16 vCPUs (AMD EPYC)."]}